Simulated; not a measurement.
{"formula": "Ta2Co2GaSb", "space_group": "I-42d", "property": "dielectric response", "method": {"name": "r²SCAN perturbation theory, at 0 K", "program": "dft"}, "notes": ["In our tests on crystals that have gaps under 1.5 eV and no Pb or Bi, the electronic permittivity was up to 40% off.", "The indices and the reflectance, at normal incidence, hold well below the gap and above the vibrations, and the polarisability is by Clausius and Mossotti's relation. A single permittivity is a mean over directions, and the single index and the reflectance follow from the mean electronic permittivity. The principal indices are listed lowest first, and the birefringence is their spread.", "Tensors have x along a and y in the plane of a and b, and a Born tensor is that of the atom at its site's listed position, with a row for each direction of the field.", "The listed frequencies are harmonic, at Γ and transverse, with each degenerate set given once. Stability away from Γ wasn't calculated.", "The static permittivity is for a cell that keeps its shape, so it leaves out any part from a piezoelectric strain.", "The values leave out spin–orbit coupling.", "The remaining notes are on the crystal's structure and ground state.", "In an intermetallic compound, boride, carbide or silicide of a transition metal, the gap in r²SCAN can be too wide as well as too narrow."], "caution": "Some of these results are doubtful; see the notes after them.", "values": {"static_permittivity": 29.1, "electronic_permittivity": 19.2, "ionic_permittivity": 9.86, "refractive_index": 4.38, "principal_refractive_indices": [4.381, 4.381, 4.385], "birefringence": 0.004, "reflectance_below_the_gap": 0.395, "electronic_polarisability_Å3_per_formula_unit": 20.0, "static_permittivity_tensor": [[29.1, 0, 0], [0, 29.1, 0], [0, 0, 29.0]], "electronic_permittivity_tensor": [[19.2, 0, 0], [0, 19.2, 0], [0, 0, 19.2]], "born_charges_e": [{"site": "Ta", "mean": 4.02, "tensor": [[4.23, 0.46, 0], [0.45, 3.84, 0], [0, 0, 3.99]]}, {"site": "Co", "mean": -5.7, "tensor": [[-5.72, 0, 0], [0, -5.7, 0.08], [0, -0.18, -5.67]]}, {"site": "Ga", "mean": 1.3, "tensor": [[1.34, 0.1, 0], [-0.1, 1.34, 0], [0, 0, 1.21]]}, {"site": "Sb", "mean": 2.06, "tensor": [[2.01, -0.16, 0], [0.16, 2.01, 0], [0, 0, 2.15]]}], "infrared_active_frequencies_cm-1": [103, 108, 120, 171, 185, 191, 195, 206, 227, 240, 258, 263, 280, 297], "permittivity_that_each_adds": [0.04, 0.0, 0.01, 0.05, 0.18, 0.2, 0.06, 0.29, 0.03, 0.87, 2.31, 2.47, 2.73, 0.62], "other_optical_frequencies_cm-1": [102, 151, 152, 182, 235, 253, 257, 288, 310], "highest_polar_longitudinal_frequency_cm-1": 331}, "structure": {"cell": {"a": 5.809, "c": 11.577}, "sites": [["Ta", "8c", 0, 0, 0.2428], ["Co", "8d", 0.2501, 0.25, 0.125], ["Ga", "4a", 0, 0, 0], ["Sb", "4b", 0, 0, 0.5]], "relaxed_in": "r²SCAN", "starting_structure": "a calculated one from the Open Quantum Materials Database"}, "ground_state": {"method": "r²SCAN", "program": "dft", "energy_above_hull_meV_per_atom": 0, "magnetic_order": "none"}, "notes_on_the_results": {"notes": ["The k-mesh may be coarse for the vibrations. It wasn't refined further, since a small error in their forces would change the static permittivity by under 4%.", "The least direct gap is only 1.19 eV in r²SCAN, whose gaps are usually too narrow, so the electronic permittivity and the figures that grow with it may be too large. In our tests r²SCAN's ε∞ was 7% above measurement in GaAs, but 29% in Cu₂O, whose band edge has d states.", "Of the 9.86 that the ions add to the mean permittivity, 2.73 comes from the vibration at 280 cm⁻¹ (kinetic energy 74% Co and 20% Sb), 2.47 from that at 263 cm⁻¹ (70% Co and 18% Sb) and 2.31 from that at 258 cm⁻¹ (80% Co and 15% Ga). The lowest vibration that adds 0.1 or more is at 185 cm⁻¹ (50% Ga, 29% Co and 19% Ta), and adds 0.18. The polar vibrations' mean frequency, weighted by what each adds and taken over inverse squares, is 258 cm⁻¹.", "The lowest optical vibration's kinetic energy is 65% Ta and 24% Sb, and the highest one's 100% Co."], "on_the_method": {"known_error": "In our tests against measurements, in r²SCAN, electronic permittivities over 5, in transition metals' compounds, were typically 16% too high (12 crystals), and static ones from 20 to 40 were 16% off (20, mostly measured at room temperature)."}}, "run_times": {"this_property": ["r²SCAN DFPT Γ-point phonons, permittivity and Born charges with their ground state (12 atoms, 147 k-points, further k-points of its own for the field's response): 1.8 min on 16 vCPUs (Intel Xeon)."]}}